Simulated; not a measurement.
{"fragment": "SiH2I2", "formula": "SiH2I2", "covered_by": "Ir*, 30 in the cell, or 19.1 a nm²", "face": "IrSi(011)", "about": "Part of a network of reactions for the thermal atomic layer deposition of IrSi on itself. The slab was cut from the crystal at rev-vdW-DF2's lattice (a = 5.556, b = 3.295, c = 6.265 Å), and is 7.4 Å thick, with its lowest 50% of atoms held and Si outermost. In rev-vdW-DF2 it had the lowest surface energy, by only 1 to 3%, of 38 endings of 9 low-index faces that aren't polar, each in its smallest cell, at chemical potentials midway between those of the film's equilibria with its two neighbouring solids. In rev-vdW-DF2's tests of this slab with Cl, CO and an adatom, a finer k-mesh than the energies' moved an energy of adsorption by up to 0.03 eV (1.6%), and more held layers by 0.07 eV (4.1%), where the percentages are of those energies' mean size.", "method": "Plane-wave PAW DFT in our DFT code. rev-vdW-DF2 made the structures and vibrations, from starts that learned potentials proposed, and r²SCAN+rVV10, optB88-vdW and RPBE are single points on those structures. optB88-vdW is close kin to rev-vdW-DF2, so their agreement shows little. RPBE has no dispersion, so it binds large fragments too weakly, to the slab and to each other. A star marks what is adsorbed. Energies are electronic, with no zero-point energy unless they say so. PET-MAD ran with D3 dispersion. The slab is Ir48Si48, with its lowest 48 atoms held, in a cell of 1.57 nm² by 27.5 Å, with a dipole correction. Its k-mesh is 2×2 shifted for structures and 2×2 shifted for energies, which are extrapolated from a Gaussian smearing of 0.2 eV. Each energy had a search for lower electronic states. rev-vdW-DF2's also tested for a magnet, and the other methods have spin only where it found one. In a bond or a structure the slab's atoms are marked (s) and the layer's (l), and z is from the slab's highest atom under the layer alone. Atoms count as bonded within 1.22 times the sum of their covalent radii plus 0.1 Å, and hollows of different stacking aren't told apart. Wavenumbers are with the slab held still, so by the reduced mass the stretch of a bond to one of its atoms is too low, by up to about half where that atom is much the lighter. The layer is held still too, so the stretch of a heavy atom's bond to one of its light atoms can be several times too low. The layer serves as the surface. Its atoms stay near their places in the lowest arrangement found in which all touch the slab, and none of the slab's moves by over about 1.8 Å. Each energy is taken against that layer alone. Whatever the equation names is added to the whole layer. Whether such a layer would form, or last at a process's temperature, isn't tested here.", "the_layer_alone_in_rev-vdW-DF2": {"copies_by_their_bonds": {"Ir to 1 Si": 10, "Ir to 1 Ir and 2 Si": 6, "no bond to the slab": 4, "Ir to 1 Ir": 2, "Ir to 1 Ir and 1 Si": 2, "Ir to 2 Ir and 1 Si": 2, "Ir to 4 Ir and 2 Si": 2, "Ir to 4 Ir and 3 Si": 2}, "contacts_of_bonding_length_between_copies": {"Ir–Ir": 92}}, "known_errors": ["Against 9 binding energies of H, O and small molecules on Ru, Rh and Ir, derived from measurements, the mean absolute error was 0.33 eV (29% of the mean size) in rev-vdW-DF2, 0.49 (43%) in r²SCAN+rVV10, 0.33 (29%) in optB88-vdW and 0.29 (25%) in RPBE. In rev-vdW-DF2, all of them were too strong. RPBE's error is mostly that of NH₃ and two alkanes, which it binds too weakly or not at all. In rev-vdW-DF2, 7 differences between them of over 0.2 eV (0.61 on average) were 25% off, and 100% had the right sign. So rev-vdW-DF2 missed our pass mark (0.2 eV and 25%, with differences under 50% off and 85% right in sign). Trends between faces are barely tested. No measured case had a halogen, a precursor or a large ligand, or was on Mo or a compound.", "That check is of clean faces. Among spectators only two values were checked, water's binding among O on Ru and CO's barrier to burning among O on Rh (with 0.44 of a layer, against the measured 0.5), and the mean absolute error was 0.18 eV (20% of the mean size) in rev-vdW-DF2, 0.33 (37%) in r²SCAN+rVV10, 0.18 (21%) in optB88-vdW and 0.27 (30%) in RPBE. These are too few for a pass.", "A lower arrangement may exist. A fragment that is no step's reactant has seldom had such a start.", "Of 161 random states and tops on covered faces, a search twice as long from another seed found one lower by over 0.1 eV for 29 (18%), by 1.12 eV at most, and only a higher one for 25. It found one for 1 of the 2 that had none.", "In 14 random cases with no spin in the narrower cells, VASP's r²SCAN+rVV10 gave the saddles' heights over their two ends within 0.008 eV of this program's on average (1.0% of their mean size), and 0.04 eV at worst."], "search": "The learned potential PET-MAD relaxed 112 starts, and then 64 changes to the lowest. The starts brought the free molecule down onto the layer, so a lower form may lie behind a barrier. Another learned potential relaxed the lowest again, with more starts. DFT relaxed 5 of the proposed structures.", "reaction": "SiH2I2(g) → SiH2I2*", "its_energy_eV": {"covered": {"rev-vdW-DF2": -1.61, "r²SCAN+rVV10": -1.84, "optB88-vdW": -1.6, "RPBE": -0.45, "range": "1.39 eV, 101% of their mean size (0.24 eV without RPBE)", "signs": "agree"}}, "in_rev-vdW-DF2": {"bonded": "I to 1 Ir (×2)", "bonds_to_the_slab_Å": {"I1–Ir(l)": [2.65], "I5–Ir(l)": [2.66]}, "own_bonds_Å": {"I1–Si2": 2.51, "Si2–H3": 1.49, "Si2–H4": 1.49, "Si2–I5": 2.52}, "bader_charge_e": 0.42, "bader_charges_e": {"I1": -0.22, "Si2": 2.07, "H3": -0.62, "H4": -0.6, "I5": -0.22}, "work_function_eV": {"the_layer_alone": 5.57, "with_it": 4.57}, "wavenumbers_cm-1": "22 26 38 71 97 104 111 263 322 392 590 675 822 2139 2184", "structure_Å": "I1 0.00 0.00 4.97; Si2 1.62 1.86 5.45; H3 1.91 1.73 6.91; H4 2.81 1.74 4.56; I5 0.59 4.13 5.11; Ir(l) -0.73 0.29 2.44; Ir(l) 1.14 4.84 2.61"}, "notes": ["So that value says nothing of the layer's effect, and isn't given."], "doubts": ["Some of these results are doubtful; see the notes after them."], "notes_on_the_results": {"doubts": ["On PET-MAD 86 of 112 starts of SiH2I2* broke up, so it may split as it lands. Its state is only the lowest that stayed whole."]}, "run_times": ["a search for a fragment's layers with the learned potential PET-MAD (132 atoms): 4,849 s on 16 vCPUs (AMD EPYC).", "anneals by molecular dynamics, and relaxations with a learned potential, and not DFT (126 atoms): 136 s on one shared H100.", "relaxations with a learned potential, and not DFT, 2 runs (126 to 131 atoms): 2 to 19 s each on one shared H100.", "rev-vdW-DF2 relaxation of a slab in our DFT code, 10 runs (126 to 131 atoms): 174 to 966 s each on 16 vCPUs (AMD EPYC, Intel Xeon).", "rev-vdW-DF2 single point on a slab in our DFT code, with a search for lower electronic states, 4 runs (126 to 131 atoms): 56 to 1,292 s each on 16 vCPUs (AMD EPYC, Intel Xeon).", "a search for a fragment's poses with the learned potential PET-MAD (131 atoms): 1,801 s on 16 vCPUs (Intel Xeon).", "r²SCAN+rVV10 single point on a slab in our DFT code, with a search for lower electronic states, 2 runs (126 to 131 atoms): 240 to 288 s each on 16 vCPUs (AMD EPYC).", "optB88-vdW single point on a slab in our DFT code, with a search for lower electronic states, 2 runs (126 to 131 atoms): 52 to 68 s each on 16 vCPUs (AMD EPYC).", "RPBE single point on a slab in our DFT code, with a search for lower electronic states, 2 runs (126 to 131 atoms): 52 to 150 s each on 16 vCPUs (AMD EPYC, Intel Xeon).", "rev-vdW-DF2 force constants of an adsorbate by finite differences in our DFT code (131 atoms): 1,100 s on 16 vCPUs (AMD EPYC)."]}